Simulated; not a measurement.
{"formula": "Sr3AlSn3", "space_group": "C2/m", "property": "Mössbauer parameters", "of": {"nucleus": "119Sn"}, "method": {"name": "r²SCAN", "program": "dft", "known_error": "In our tests its isomer shifts missed 27 measured ones by 0.12 mm/s on average, and its splittings were typically a quarter off, and too large for tin(II)."}, "notes": ["The parameters are for atoms at rest. Velocities are for the γ ray of 23.87 keV. The splitting has the sign of eQVzz, for the excited level's tabulated quadrupole moment Q of −132 mb (Stone, IAEA, INDC(NDS)-0833, 2021). A site's number counts its element's sites in the structure's order.", "The isomer shift is against CaSnO₃ or SnO₂, from the density at the nucleus by a straight line that is fitted to the measured shifts of 27 sites. How well it ranks similar crystals hasn't been tested.", "Spin–orbit coupling is left out, which can move the gradients at and beside Sn. In our tests it moved some heavy elements' by next to nothing, and Bi's in Bi₂Se₃ by over half."], "structure": {"cell": {"a": 12.226, "b": 4.935, "c": 15.638, "beta": 109.03}, "sites": [["Sr", "4i", 0.0195, 0, 0.3854], ["Sr", "4i", 0.103, 0, 0.9216], ["Sr", "4i", 0.2308, 0, 0.2288], ["Al", "4i", 0.2816, 0, 0.6077], ["Sn", "4i", 0.3375, 0, 0.4484], ["Sn", "4i", 0.3904, 0, 0.9232], ["Sn", "4i", 0.4783, 0, 0.7667]], "relaxed_in": "r²SCAN", "starting_structure": "a calculated one from the Alexandria database"}, "values": {"sites": {"Sn1": {"isomer_shift_mm_per_s": 2.05, "quadrupole_splitting_mm_per_s": -0.64, "Vzz_1e21_V_per_m2": 7.65, "asymmetry": 0.18, "Vzz_axis": "along b"}, "Sn2": {"isomer_shift_mm_per_s": 1.99, "quadrupole_splitting_mm_per_s": 1.67, "Vzz_1e21_V_per_m2": -19.1, "asymmetry": 0.58, "Vzz_axis": "along b"}, "Sn3": {"isomer_shift_mm_per_s": 1.94, "quadrupole_splitting_mm_per_s": 1.64, "Vzz_1e21_V_per_m2": -18.3, "asymmetry": 0.71, "Vzz_axis": "along b"}}, "mean_isomer_shift_mm_per_s": 1.99}, "ground_state": {"method": "r²SCAN", "program": "dft", "energy_above_hull_meV_per_atom": 27, "magnetic_order": "none"}, "notes_on_the_results": {"notes": ["By Löwdin's projections, Sn1's valence shell holds 1.32 s and 2.89 p electrons, of which the p orbital along the axis of Vzz holds 0.90 electrons, and the two across it 1.00 each on average; Sn2's valence shell holds 1.34 s and 2.98 p electrons, of which the p orbital along the axis of Vzz holds 1.19 electrons, and the two across it 0.90 each on average; Sn3's valence shell holds 1.31 s and 3.04 p electrons, of which the p orbital along the axis of Vzz holds 1.20 electrons, and the two across it 0.92 each on average. These counts move charge from anions to cations, so they compare only between sites with like neighbours, and to about 0.03 electron. In our tests such counts followed large changes of a gradient, but not always those of about 10%. In a few test crystals an s electron was worth about +3.6 mm/s of shift, and a p electron −0.4."]}, "run_times": {"this_property": ["r²SCAN single point with electric field gradients, 2 runs (14 atoms): 14 s (225 k-points) and 25 s (432 k-points) on 16 vCPUs (AMD EPYC).", "r²SCAN single point (14 atoms, 225 k-points): 22 s on 16 vCPUs (AMD EPYC).", "Together these used 16 vCPU-minutes."]}}